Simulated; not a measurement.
{"formula": "BaWO4", "space_group": "I4_1/a", "property": "the optical frequencies, with the atoms that move in each", "method": {"name": "lattice dynamics at Γ, starting from the crystal as relaxed in MS2", "program": "VASP 6.6.1", "run_in": "MS2", "as_run": ["VASP calculated the vibrations at Γ from displacements in MS2, for the relaxed crystal."], "in_general": "The harmonic frequencies at the zone centre of the primitive cell are calculated in the ground state's own method and magnetic order, for a metal or an insulator. They leave out the longitudinal shift, anharmonicity and the rest of the zone, so they can't show that a crystal is stable. Against 15 or more crystals' measurements, r²SCAN's and HSE06's highest frequency was typically 2 or 3% off, more if soft. Our DFT code gives the force constants, or VASP the forces on displaced atoms, from which our own scripts take them. The scripts impose the crystal's symmetry and the acoustic sum rule, and find the modes."}, "notes": ["VASP calculated the vibrations at Γ from displacements in MS2, for the relaxed crystal."], "structure": {"origin_choice": 2, "cell": {"a": 5.633, "c": 12.693}, "sites": [["Ba", "4a", 0, 0.25, 0.125], ["W", "4b", 0, 0.25, 0.625], ["O", "16f", 0.1245, 0.0186, 0.7037]], "relaxed_in": "MS2", "starting_structure": "a calculated one from the Materials Project"}, "values": {"lowest_optical_vibration_at_Γ_in_cm⁻¹": 60, "highest_vibration_at_Γ_without_the_longitudinal_shift_in_cm⁻¹": 938}, "notes_on_the_results": {"notes": ["Optical vibrations at Γ in cm⁻¹, each with the element that has the largest share of its kinetic energy: 60 (74% W), 76 (×2, 43% W), 98 (×2, 59% Ba), 100 (×2, 48% O), 112 (63% Ba), 128 (89% Ba), 129 (×2, 60% O), 152 (100% O), 189 (×2, 89% O), 202 (100% O), 263 (90% O), 296 (×2, 88% O), 322 (99% O), 325 (100% O), 340 (96% O), 344 (×2, 93% O), 370 (98% O), 378 (100% O), 802 (×2, 88% O), 809 (89% O), 814 (×2, 88% O), 836 (87% O), 937 (100% O), 938 (100% O). In a polar crystal these are the transverse frequencies.", "Each element's frequency in cm⁻¹, if one of its atoms moved in every primitive cell, all in step, with the other atoms held, as a root mean square over sites and directions: Ba 100, W 306 and O 518. The root mean square of all the frequencies at Γ, with the three acoustic ones as zero, is 443 cm⁻¹."]}, "run_times": {"this_calculation": ["VASP, MS2 forces in one displaced cell for Γ phonons, 10 runs (12 atoms, 4×4×4 k-mesh): 1.9 to 3.5 min each on 16 vCPUs, summing to 27 min."]}}